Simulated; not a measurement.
{"formula": "Ca6Sn2NF", "space_group": "Fm-3m", "property": "Seebeck coefficient against doping and temperature", "of": {"carriers": "electrons"}, "method": {"name": "Boltzmann equation at a constant relaxation time, on r²SCAN's bands with spin–orbit coupling", "program": "The DFT code and BoltzTraP2 26.3.1", "known_error": "In our tests on 18 doped crystals with gaps under 1 eV in r²SCAN, it missed 76 measured coefficients by 24 μV/K in the median, and nine in ten by under 100."}, "notes": ["BoltzTraP2 interpolated the bands from 66 k-points that symmetry leaves distinct, and misses further points near the edges by about 3 meV.", "Each mass is that of one parabolic band with as many electrons and the same conductivity or Seebeck coefficient. Those are of the electrons alone, and count the undoped crystal's own among them.", "While one sign of carrier conducts, the coefficient depends on how the relaxation time changes with energy, and not on its length. The second set of values has scattering in proportion to the density of states, which in doped crystals missed measurements by more, nearly always falling short, and sometimes had the wrong sign.", "The highest power factor is sought among the dopings of 10¹⁷ to 10²¹ per cm³ that give the coefficient the carriers' own sign, and leave the Fermi level within 0.5 eV of the gap.", "Doping only moves the Fermi level in the static crystal's bands, which is crude at 10²¹ per cm³. Phonon drag and polarons are left out, and whether the crystal can be so doped or so heated isn't calculated.", "The remaining notes are on the crystal's structure and ground state.", "With spin–orbit coupling a gap in r²SCAN is usually too narrow, so it needn't be nearer the real one than the gap without."], "caution": "Some of these results are doubtful; see the notes after them.", "values": {"net_doping_per_cm3": [1e+18, 1e+19, 1e+20, 1e+21], "seebeck_coefficient_microvolt_per_K": {"300 K": [-335, -159, -56, null], "600 K": [-157, -246, -108, null], "900 K": [-23, -180, -151, null]}, "seebeck_coefficient_with_scattering_by_density_of_states_microvolt_per_K": {"300 K": [-266, -96, -14, null], "600 K": [-84, -166, -40, null], "900 K": [3, -103, -70, null]}, "conductivity_over_relaxation_time_1e18_per_ohm_m_s": {"300 K": [0.21, 1.8, 11, null], "600 K": [0.34, 1.5, 11, null], "900 K": [1.3, 1.7, 9.4, null]}, "undoped_seebeck_coefficient_microvolt_per_K": {"300 K": -19, "600 K": -5, "900 K": 3}, "undoped_seebeck_coefficient_with_scattering_by_density_of_states_microvolt_per_K": {"300 K": 63, "600 K": 34, "900 K": 19}, "undoped_conductivity_over_relaxation_time_1e18_per_ohm_m_s": {"300 K": 0.0088, "600 K": 0.31, "900 K": 1.3}, "undoped_carriers_of_each_sign_per_cm3": {"300 K": 2.1e+16, "600 K": 1e+18, "900 K": 5.4e+18}, "fermi_level_above_the_conduction_band_bottom_eV": {"300 K": [-0.04, 0.04, 0.18, null], "600 K": [-0.12, -0.01, 0.16, null], "900 K": [-0.14, -0.08, 0.13, null]}, "conductivity_mass_in_electron_masses": {"300 K": [0.14, 0.15, 0.25, null], "600 K": [0.19, 0.2, 0.27, null], "900 K": [0.24, 0.25, 0.3, null]}, "seebeck_mass_in_electron_masses": {"300 K": [0.29, 0.31, 0.41, null], "600 K": [0.34, 0.35, 0.43, null], "900 K": [0.4, 0.4, 0.45, null]}, "highest_power_factor_over_relaxation_time_1e10_W_per_m_K2_s": {"300 K": 4.6, "600 K": 13, "900 K": 22}, "doping_at_that_power_factor_per_cm3": {"300 K": 1e+19, "600 K": 6e+19, "900 K": 1e+20}, "seebeck_coefficient_at_that_power_factor_microvolt_per_K": {"300 K": -142, "600 K": -131, "900 K": -134}, "gap_of_these_bands_eV": 0.27}, "structure": {"cell": {"a": 9.78}, "sites": [["Ca", "24e", 0.241, 0, 0], ["Sn", "8c", 0.25, 0.25, 0.25], ["N", "4a", 0, 0, 0], ["F", "4b", 0.5, 0.5, 0.5]], "relaxed_in": "r²SCAN", "starting_structure": "a calculated one from the Materials Project"}, "ground_state": {"method": "r²SCAN", "program": "dft", "energy_above_hull_meV_per_atom": 0, "magnetic_order": "none"}, "notes_on_the_results": {"notes": ["The undoped crystal's own electrons and holes change the coefficient by 10 μV/K or more up to 10¹⁸ per cm³ at 600 K and up to 10¹⁹ at 900 K, and the second set's often at heavier doping and lower temperature too. Those values hang on the gap, and on giving electrons and holes the same relaxation time. r²SCAN usually makes a gap too narrow. HSE06 gives these bands a gap of 0.51 eV.", "The bands have a gap of 0.27 eV, against a gap of 0.38 eV without spin–orbit coupling.", "Within 0.3 eV of their bottom, the conduction bands have minima at Γ (one valley, shared by 2 bands).", "The undoped values hang on the gap, and the coefficient above all on the assumption that electrons and holes have the same relaxation time. At 300 and 600 K the two sets disagree even in its sign, so the bands alone don't settle it. At 300 K they hold only for a perfect crystal, since a real one's defects can outnumber so few carriers.", "A null Seebeck coefficient at one doping is where the Fermi level would lie over 0.5 eV beyond the gap, which wasn't calculated.", "The remaining notes are on the crystal's structure and ground state.", "In r²SCAN, a gap as narrow as this crystal's is often half the real one, or less."]}, "run_times": {"this_property": ["r²SCAN+SOC single point with band energies, 4 runs (10 atoms, 5×5×5 k-mesh): from 10 s (bands at 16 k-points) to 14 s (bands at 35 k-points) on 16 vCPUs (AMD EPYC), summing to 46 s.", "BoltzTraP2, band interpolation and Boltzmann transport (10 atoms, 11 bands, 66 irreducible k-points): 6 s on 4 vCPUs (Intel Xeon).", "BoltzTraP2, band interpolation and search for valleys (10 atoms, 11 bands, 66 irreducible k-points): 6 s on 4 vCPUs (Intel Xeon).", "Together these used 13 vCPU-minutes."]}}